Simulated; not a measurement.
{"formula": "MgRuO4", "space_group": "P2/c", "property": "electronic permittivity and Born charges", "method": {"name": "HSE06 perturbation theory, with the ions held, on the structure from r²SCAN, in its magnetic order", "program": "dft", "known_error": "In our tests of HSE06 on 15 magnetic insulators, beside four in which it gave no value or didn't finish, the electronic permittivity was typically 6% from the measured one, and no crystal's mean error was much over 10%, except in two compounds of Eu, whose values were 20 and 51% too high, but no tested crystal had a moment on a 4d or 5d metal."}, "notes": ["The indices and the reflectance, at normal incidence, hold well below the gap and above the vibrations, and the polarisability is by Clausius and Mossotti's relation. A single permittivity is a mean over directions, and the single index and the reflectance follow from the mean electronic permittivity. The principal indices are listed lowest first, and the birefringence is their spread.", "Tensors have x along a and y in the plane of a and b, and a Born tensor is that of the atom at its site's listed position, with a row for each direction of the field. An element's sites are numbered in the structure's order.", "The structure's stability wasn't tested in HSE06.", "The remaining notes are on the crystal's structure and ground state.", "r²SCAN can choose the wrong magnetic order, or give one to a crystal that really has none."], "caution": "Some of these results are doubtful; see the notes after them.", "values": {"electronic_permittivity": 6.53, "refractive_index": 2.55, "principal_refractive_indices": [2.351, 2.399, 2.881], "birefringence": 0.53, "reflectance_below_the_gap": 0.191, "electronic_polarisability_Å3_per_formula_unit": 9.95, "electronic_permittivity_tensor": [[5.58, 0, 0.37], [0, 5.76, 0], [0.37, 0, 8.25]], "born_charges_e": [{"site": "Mg", "mean": 2.94, "tensor": [[3.53, 0, 0.22], [0, 2.93, 0], [0.14, 0, 2.36]]}, {"site": "Ru", "mean": 5.41, "tensor": [[3.67, 0, 0.57], [0, 4.46, 0], [0.26, 0, 8.11]]}, {"site": "O1", "mean": -1.92, "tensor": [[-2.14, -1.01, -0.75], [-1.23, -2.08, -0.74], [-0.71, -0.23, -1.55]]}, {"site": "O2", "mean": -2.25, "tensor": [[-1.46, -0.34, 0.36], [-0.34, -1.61, -0.69], [0.51, -1.17, -3.69]]}]}, "structure": {"cell": {"a": 4.637, "b": 5.502, "c": 5.048, "beta": 92.88}, "sites": [["Mg", "2e", 0, 0.1655, 0.25], ["Ru", "2f", 0.5, 0.6623, 0.25], ["O", "4g", 0.236, 0.1328, 0.6066], ["O", "4g", 0.2881, 0.3834, 0.0701]], "relaxed_in": "r²SCAN", "starting_structure": "a calculated one from the Open Quantum Materials Database"}, "ground_state": {"method": "r²SCAN", "program": "dft", "energy_above_hull_meV_per_atom": 43, "magnetic_order": "antiferromagnetic"}, "notes_on_the_results": {"notes": ["Where the gap without exact exchange is narrow or closed, as it is here, HSE06's electronic permittivity can be far off.", "The remaining notes are on the crystal's structure and ground state.", "In its magnetic order, a distortion shifts atoms by up to 0.07 Å, which is averaged out in the structure that is given.", "Without a U, the gap in r²SCAN of a compound with moments on an open d shell can be several times too narrow.", "The ground state leaves out spin–orbit coupling, which is strong on Ru, and can change or remove the moments, and with them the order and any gap."]}, "run_times": {"this_property": ["HSE06 single point (48 atoms, 16 k-points, spin-polarised): 2.0 min on 16 vCPUs (AMD EPYC).", "HSE06 DFPT permittivity and Born charges with their ground state (48 atoms, 16 k-points, spin-polarised): 4.0 h on 32 vCPUs (AMD EPYC).", "Together these used 128 vCPU-hours."]}}